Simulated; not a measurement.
{"formula": "Sb2Te3", "space_group": "R-3m", "property": "a dopant's or impurity's charge states, levels and formation energy", "of": {"defect": "K on Sb's site"}, "series": ["Guests on Sb's site in Sb2Te3 (R-3m)", "K on Sb's site in different crystals"], "results": {"r²SCAN+rVV10": {"method": {"name": "r²SCAN+rVV10 supercell at one k-point, searched from several starting structures in PBEsol, corrected for its size, and set against HSE06's band edges, with the energies of the states that are stable or nearly so from a larger supercell of 95 atoms at four k-points", "program": "VASP 6.6.1 for the supercells and the alignment of the band edges, and our DFT code for the host's permittivities, gap in HSE06 and competing phases, with our own scripts for the search, the relaxations and the size correction", "known_error": "As it's run here, against 16 measured levels of s and p elements on a site (12 in Si or Ge), this method was 0.09 eV off on average, or 7% of the gap (34% at worst), where guessing mid-gap is 31% off. That passed our mark. It gave no value for 2 more. For impurities of all sorts it missed our pass mark in Ge, since it lacked over a fifth of the levels and it often mistook the change from one guest to another: 29 levels were 24% of the gap off on average, and mostly too high. The tests of the method as it's run here weren't blind: the calculation, and our rules for which values count, were refined after results on those cases had been seen, though nothing was fitted to them. Formation energies were checked only for 8 interstitial 3d metals in Si, and were 0.43 eV (16%) from measured ones on average, and mostly too low.", "formation_energies": "They are VASP's, all shifted by under 0.01 eV, which is our DFT code's difference from it on single points at a charge of −2, each with its own elements. That is because VASP's PAW files here are lighter."}, "values": {"host_band_gap_in_HSE06_eV": 0.43, "stable_charges": [0, -1, -2], "further_charges_may_be_stable": true, "transition_levels": [{"charges": "0/-1", "rests_on": "a hydrogen-like model with r²SCAN's band mass", "above_valence_band_eV": 0.0, "below_conduction_band_eV": 0.43, "kind": "shallow acceptor"}, {"charges": "-1/-2", "rests_on": "a hydrogen-like model with r²SCAN's band mass", "above_valence_band_eV": 0.0, "below_conduction_band_eV": 0.43, "kind": "shallow acceptor"}], "formation_energy_with_fermi_level_at_valence_band_top_eV": {"0": 0.66, "-1": 0.66, "-2": 0.66}, "formation_energy_with_fermi_level_in_mid_gap_eV": 0.23, "growth_for_these_energies": {"favours_the_defect": "most", "chemical_potentials_from_elements_at_0_K_eV": {"K": -2.08, "Sb": -0.27}, "in_equilibrium_with": ["solid K₂Te₃ from the Materials Project"]}}, "bader_charges": {"method": "Bader's partition of r²SCAN+rVV10's density in our DFT code, on VASP's structures and spins, in units of e. They are usually much smaller than formal charges.", "by_the_cell's_charge": {"−2": {"guest": 0.73, "atom_that_it_replaces": 0.59, "nearest_neighbours": [{"element": "Te", "count": 6, "mean_charge": -0.55, "in_the_perfect_crystal": -0.42}]}}}, "second_code": {"method": "Our DFT code repeated the stable states in r²SCAN+rVV10 as single points on VASP's structures and spins, with its own PAW files and its own energies of the elements. It then searched each for a lower electronic state, with the spin free and the atoms held. The structures, the band edges, any change in a larger supercell and any hydrogen-like estimate are taken from the first calculation, so those aren't checked.", "formation_energy_from_the_elements_in_mid_gap": {"VASP_eV": -1.58, "dft_eV": -1.58, "difference_as_percent": -0.1}, "search_by_charge": {"−2": "It found no state more than 0.05 eV lower."}}}, "HSE06": {"method": {"name": "HSE06 supercell at one k-point, with the atoms relaxed from where r²SCAN+rVV10 left them after a search in PBEsol, and corrected for its size, with r²SCAN+rVV10's changes of energy in a larger supercell of 95 atoms at four k-points", "program": "Our DFT code, after the semilocal runs in VASP 6.6.1, with our own scripts for the search, the relaxations and the size correction", "known_error": "As it's run here, against 18 measured levels of s and p elements on a site (13 in Si or Ge), this method was 0.08 eV off on average, or 9% of the gap (36% at worst), and mostly too high, where guessing mid-gap is 32% off. That passed our mark. For impurities of all sorts it missed our pass mark in Ge, since it lacked over a fifth of the levels and it often mistook the change from one guest to another: 30 levels were 24% of the gap off on average, and mostly too high. The tests of the method as it's run here weren't blind: the calculation, and our rules for which values count, were refined after results on those cases had been seen, though nothing was fitted to them."}, "values": {"host_band_gap_eV": 0.47, "stable_charges": [0, -1, -2], "further_charges_may_be_stable": true, "transition_levels": [{"charges": "0/-1", "rests_on": "a hydrogen-like model with r²SCAN's band mass", "above_valence_band_eV": 0.0, "below_conduction_band_eV": 0.47, "kind": "shallow acceptor"}, {"charges": "-1/-2", "rests_on": "a hydrogen-like model with r²SCAN's band mass", "above_valence_band_eV": 0.0, "below_conduction_band_eV": 0.47, "kind": "shallow acceptor"}]}}, "DD-RSH-CAM": {"method": {"name": "DD-RSH-CAM supercell at one k-point, with the atoms relaxed from where r²SCAN+rVV10 left them after a search in PBEsol, and corrected for its size, with r²SCAN+rVV10's changes of energy in a larger supercell of 95 atoms at four k-points", "program": "Our DFT code, after the semilocal runs in VASP 6.6.1, with our own scripts for the search, the relaxations and the size correction", "known_error": "As it's run here, against 16 measured levels of s and p elements on a site (13 in Si or Ge), this method was 0.10 eV off on average, or 10% of the gap (42% at worst), and mostly too high, where guessing mid-gap is 31% off. That passed our mark. It gave no value for 2 more. For impurities of all sorts it missed our pass mark in Ge, since it lacked over a fifth of the levels and it often mistook the change from one guest to another: 30 levels were 23% of the gap off on average, and mostly too high. The tests of the method as it's run here weren't blind: the calculation, and our rules for which values count, were refined after results on those cases had been seen, though nothing was fitted to them."}, "values": {"host_band_gap_eV": 0.28, "stable_charges": [0, -1, -2], "further_charges_may_be_stable": true, "transition_levels": [{"charges": "0/-1", "rests_on": "a hydrogen-like model with r²SCAN's band mass", "above_valence_band_eV": 0.0, "below_conduction_band_eV": 0.28, "kind": "shallow acceptor"}, {"charges": "-1/-2", "rests_on": "a hydrogen-like model with r²SCAN's band mass", "above_valence_band_eV": 0.0, "below_conduction_band_eV": 0.28, "kind": "shallow acceptor"}]}}}, "agreement": "The functionals r²SCAN+rVV10, HSE06 and DD-RSH-CAM agree that this defect can turn negative (an acceptor level), and that it is stable at a charge of 0, −1 and −2. A level counts here however deep it is, and needn't dope the crystal. Further charges may be stable in each. Of the levels that can be compared, (0/−1) differs most: r²SCAN+rVV10, HSE06 and DD-RSH-CAM make it shallow by the same hydrogen-like model, and differ by under 1% of the gap. These results aren't independent: the hybrids start from r²SCAN+rVV10's structures and spins, or from each other's, and try no other charge, and r²SCAN+rVV10 takes HSE06's band edges.", "formation_energy_from_the_elements_in_mid_gap": {"about": "The guest comes from its element at 0 K, and any atom that it replaces returns to its own, so no compound limits their chemical potentials. The Fermi level is in the middle of HSE06's gap, and each method has its own lowest charge there. The elements have r²SCAN's structures and magnetic orders in each method, but for weak moments and moves worth under 0.05 eV, and any change that r²SCAN found in a larger supercell is added in each. Unless it's noted otherwise, the r²SCAN and rev-vdW-DF2 values are VASP's, shifted by our DFT code's difference from it on single points in r²SCAN. The HSE06 value comes from the same code and supercells as its levels, with no dispersion forces. The rev-vdW-DF2 value comes from single points in VASP on r²SCAN's structures and spins, at each charge within 0.5 eV of the lowest in r²SCAN. HSE06's and rev-vdW-DF2's formation energies haven't been checked against measurements.", "r²SCAN+rVV10": {"program": "VASP, shifted towards our DFT code", "charge": -2, "energy_eV": -1.58}, "HSE06": {"program": "our DFT code", "charge": -2, "energy_eV": -1.48, "by_charge_with_fermi_level_at_valence_band_top_eV": {"−2": -1.01}}, "rev-vdW-DF2": {"program": "VASP, shifted towards our DFT code", "charge": -2, "energy_eV": -1.28}, "agreement": {"on_the_sign": "they agree", "spread_eV": 0.3, "spread_as_percent_of_the_mean_size": 21}}, "explaining_quantities": {"about": "These are for the first supercell, and the charges that came out stable, except those whose energy is only an estimate. Each functional relaxes from the last one's structure, and stops once it's predicted to gain under 8 meV more (16 in r²SCAN, after its first step), so distances may be a few hundredths of an Å off its own minimum, or still the last one's. One k-point can split bonds that should be equal, by as much as 6% for a soft centre in a narrow gap, and so a splitting of that size doesn't show a real distortion. A guest's move off its site may be false too. Orbitals are Kohn–Sham ones at the supercell's one k-point, which misses the band edges, and count from that functional's own valence-band top with no correction for the cell's charge, so they aren't transition levels. The nearest atoms needn't all be bonded.", "host_band_edges_on_r²SCAN+rVV10's_structure_with_the_mean_potentials_aligned": {"r²SCAN+rVV10": {"valence_band_top_eV": 0.0, "conduction_band_bottom_eV": 0.26}, "HSE06": {"valence_band_top_eV": -0.16, "conduction_band_bottom_eV": 0.27}}, "host_static_permittivity_in_r²SCAN_principal_values": [32.1, 232.4, 232.4], "r²SCAN+rVV10": {"moments_and_shares": "within VASP's atomic spheres", "nearest_atoms_of_the_replaced_atom_Å": {"Te": [2.98, 3.01, 3.02, 3.16, 3.17, 3.17]}, "by_charge": {"-2": {"nearest_atoms_Å": {"Te": [3.25, 3.25, 3.28, 3.28, 3.28, 3.31]}, "guest_off_its_site_Å": 0.06, "largest_move_of_a_host_atom_Å": 0.31, "the_cell's_moment_μB": 0, "highest_filled_orbital": {"eV": -0.27, "percent_on_the_guest": 0}, "lowest_empty_orbital": {"eV": 0.43, "percent_on_the_guest": 0}}}}, "HSE06": {"moments_and_shares": "Hirshfeld's and Voronoi's, in our DFT code", "nearest_atoms_of_the_replaced_atom_Å": {"Te": [2.97, 3.0, 3.0, 3.15, 3.16, 3.16]}, "by_charge": {"-2": {"nearest_atoms_Å": {"Te": [3.28, 3.29, 3.31, 3.31, 3.32, 3.33]}, "guest_off_its_site_Å": 0.08, "largest_move_of_a_host_atom_Å": 0.37, "the_cell's_moment_μB": 0, "highest_filled_orbital": {"eV": -0.25, "percent_on_the_guest": 1}, "lowest_empty_orbital": {"eV": 0.71, "percent_on_the_guest": 0}}}}, "DD-RSH-CAM": {"moments_and_shares": "Hirshfeld's and Voronoi's, in our DFT code", "nearest_atoms_of_the_replaced_atom_Å": {"Te": [2.97, 3.0, 3.01, 3.16, 3.17, 3.17]}, "by_charge": {"-2": {"nearest_atoms_Å": {"Te": [3.28, 3.28, 3.3, 3.31, 3.31, 3.33]}, "guest_off_its_site_Å": 0.07, "largest_move_of_a_host_atom_Å": 0.35, "the_cell's_moment_μB": 0, "highest_filled_orbital": {"eV": -0.26, "percent_on_the_guest": 1}, "lowest_empty_orbital": {"eV": 0.52, "percent_on_the_guest": 0}}}}}, "structure": {"host": {"relaxed_in": "r²SCAN+rVV10", "relaxed_by": "our DFT code", "cell": {"a": 4.286, "c": 30.922}, "sites": [["Sb", "6c", 0, 0, 0.3973], ["Te", "3a", 0, 0, 0], ["Te", "6c", 0, 0, 0.2145]], "starting_structure": "a measured one from the Crystallography Open Database"}, "defect_in_r²SCAN+rVV10": {"supercell_vectors_Å": [[10.716, -3.712, 0.0], [-4.286, 2.475, -10.307], [0.0, 14.849, 0.0]], "the_16_nearest_atoms_from_the_guest_by_charge_Å": {"-2": [["Te", 2.32, -1.37, 1.81], ["Te", -2.38, -1.35, 1.77], ["Te", -2.21, 1.26, -2.07], ["Te", 2.18, 1.25, -2.1], ["Te", -0.05, 2.75, 1.78], ["Te", -0.03, -2.55, -2.1], ["Sb", 2.06, 3.69, -0.02], ["Sb", -4.26, -0.08, -0.02], ["Sb", -2.11, 3.72, 0.02], ["Sb", 2.16, -3.7, 0.02], ["Sb", 4.28, -0.11, 0.07], ["Sb", -2.23, -3.69, 0.04], ["Sb", 0.0, 2.45, -3.98], ["Sb", 2.13, -1.25, -3.98], ["Sb", -2.15, -1.26, -4.0], ["Te", 4.22, 2.47, 1.65]]}}}, "notes": {"on all the methods": ["Charges from 0 to −2 were calculated, in a supercell of 50 atoms whose images lie 11.3 Å apart. There, at one mean-value k-point, away from Γ, VASP relaxed 19 defect structures with PBEsol, and then, with r²SCAN+rVV10, the best at each charge that the defect held. A relaxation stops, often at its first step in the second functional, once it is predicted to gain under 4 meV more in the first or 8 meV in the second (16 after its first step), and that gain is counted. One that runs out of steps may have up to 50 meV left. The size correction (after Kumagai and Oba) uses a static permittivity of 32 to over 200 by axis. Across a direct gap of only 0.29 eV that permittivity may be too large, and so the correction too small. It may also be unconverged. Of the structures in PBEsol, 4 began from random distortions, at a charge of −2. Where PBEsol left other forms near the best there, the lowest few were relaxed in r²SCAN+rVV10 too. That stage found no clearly lower state that is counted.", "No run was made at a positive charge, since the search stops where PBEsol shows no level of the defect's own for more holes, so such a state isn't ruled out.", "Only the nearest neighbours are listed, so longer bonds may be left out.", "Every value leaves out spin–orbit coupling, which in r²SCAN+rVV10 narrows the host's gap by 0.16 eV (59%).", "The host was relaxed with its symmetry kept. On a coarser k-mesh that both codes took, VASP's gap with the supercell's PAW files differs from our DFT code's in HSE06 by −0.080 eV (−18.4%), and in DD-RSH-CAM by −0.078 eV (−27.9%). The conduction-band bottom is set by our DFT code's gap, so depths below it from VASP's cells would change by as much against VASP's own.", "DD-RSH-CAM's share of exact exchange comes from the electronic permittivity in r²SCAN, and wasn't made self-consistent. Fitted to the screening in the random-phase approximation on r²SCAN's bands, its inverse range is 1.18 Å⁻¹.", "Spin–orbit coupling closes the host's gap in r²SCAN, or nearly does, and may invert its bands, so that gap's change may understate how far the edges move.", "The search can still miss a lower structure. In 91 settled defects of a random sample, twelve further random starting structures at each charge that they held lowered the least energy at some Fermi level by over 0.1 eV in 11, in r²SCAN's first supercell. The median of those falls was 0.4 eV (17% of the gap), and the largest 1.9 eV. Counting unstable charges too, 27 of 424 states fell by over 0.1 eV. This record's values include no such further random structures.", "To scale any error here, 0.1 eV is 23% of this crystal's gap in HSE06. The tests and other runs of ours that the methods' notes cite mostly used earlier builds of the programs."], "on r²SCAN+rVV10": ["Aligned by the mean electrostatic potential, HSE06's valence-band top lies 0.16 eV below r²SCAN+rVV10's, and its conduction-band bottom 0.02 eV above r²SCAN+rVV10's, whose gap is 0.26 eV with the supercell's settings. Unless it is said below, a deep level stays put while those edges move, so its depth changes by that edge's shift.", "With r²SCAN+rVV10, VASP also relaxed the states that are stable or nearly so in a larger supercell, of 95 atoms whose images lie 14.9 Å apart, and corrected them likewise. That changed their energies by +0.11 eV at −2. In that cell they and the perfect crystal were last relaxed with four k-points in place of one, which by itself changed their energies by up to 0.12 eV. The results include those changes, while the structures are the first cell's. Any other charge takes the change of the nearest one that was repeated. Counting from the valence-band top, the first cell alone gave (0/−1) shallow, under 0.01 eV from the valence-band top by a hydrogen-like model; (−1/−2) shallow, under 0.01 eV from the valence-band top by a hydrogen-like model. A still larger cell might move the formation energy by up to as much again, either way.", "The level (0/−1) is shallow: no deeper state of its hole was found by a search that began in PBEsol, and a hydrogen-like model with a calculated band mass of 0.13 free-electron masses binds it by under 0.01 eV. The level (−1/−2) is shallow: no deeper state of its hole was found by a search that began in PBEsol, and a hydrogen-like model with a calculated band mass of 0.13 free-electron masses binds it by under 0.01 eV.", "At a charge of −2, it has 6 Te at 3.25 to 3.31 Å, where Sb had 6 Te at 3.00 to 3.17 Å.", "With the Fermi level less than 0.10 eV below the conduction-band bottom its energy is below zero, so it would form until it had pushed the Fermi level back.", "The chemical potentials rest on energies at 0 K in r²SCAN+rVV10, by our DFT code, of the elements, the host and any competing phases, each relaxed within its symmetry and searched for lower magnetic states in small cells. Those phases were picked from lists of known and predicted crystals by earlier calculations and learned potentials' estimates, so one may have been missed. Unmeasured cells that seem to be only the host with a little of the guest weren't counted.", "The formation energy depends only on the difference between the two chemical potentials, and other pairs may give the same."], "on HSE06": ["Our DFT code then relaxed the perfect cell and two of the defect's structures in HSE06, on the same lattice but without dispersion forces. The perfect cell's atoms moved by up to 0.03 Å, which gained 0.04 eV, and the defect's structures were given the same moves beforehand. The valence-band top and the gap of 0.47 eV are HSE06's by our DFT code for the crystal's own cell, whose atoms were relaxed likewise, but on a k-mesh and with its symmetry kept. That widened the gap by 0.04 eV.", "At each structure's end our DFT code searched for a lower electronic state, with the net spin free. The atoms were held in that search, so it can miss a state that is lower only once they have moved. For the states that count it found none more than 0.03 eV lower.", "With r²SCAN+rVV10, VASP also relaxed the states that are stable or nearly so in a larger supercell, of 95 atoms whose images lie 14.9 Å apart, and corrected them likewise. That changed their energies by +0.11 eV at −2. In that cell they and the perfect crystal were last relaxed with four k-points in place of one, which by itself changed their energies by up to 0.12 eV. HSE06 wasn't run in that cell, and its energies at those charges are given the same changes. Any other charge takes the change of the nearest one that was repeated.", "As the Fermi level rises through the gap, the defect's charge goes from 0 to −1, then −2. (0/−1) is shallow: no deeper state of its hole was found, and a hydrogen-like model with a calculated band mass of 0.13 free-electron masses binds it by under 0.01 eV. (−1/−2) is shallow: no deeper state of its hole was found, and a hydrogen-like model with a calculated band mass of 0.13 free-electron masses binds it by under 0.01 eV. No positive state was found to be stable in the gap.", "Counting from the valence-band top, the study from r²SCAN+rVV10's energies, in HSE06's gap of 0.43 eV on r²SCAN's structure, has (0/−1) shallow, under 0.01 eV from the valence-band top by a hydrogen-like model; (−1/−2) shallow, under 0.01 eV from the valence-band top by a hydrogen-like model.", "At a charge of −2, it has 6 Te at 3.28 to 3.33 Å, where Sb had 6 Te at 2.99 to 3.16 Å.", "In HSE06 some of the charge is in a band at a charge of −1, so that state is left out.", "The defect's own relaxation in HSE06 gained 0.03 eV at −2.", "These further numbers aren't settled. A state at a charge of −1 isn't counted, since some of the charge is in a band. If it is counted, then by HSE06's own states, at −1 and −2, (−1/−2) lies 0.16 eV inside the valence band. The energy of so spread a hole depends on the cell. At its one k-point, the perfect crystal's highest filled level lies 0.29 eV below the valence-band top, and the hole gains up to 0.08 eV by exchange with itself.", "A shallow level's depth isn't the hybrid's own, since the model takes the mass and permittivity that the study in r²SCAN used."], "on DD-RSH-CAM": ["Our DFT code then relaxed the perfect cell and two of the defect's structures in DD-RSH-CAM, on the same lattice but without dispersion forces. The perfect cell's atoms moved by up to 0.01 Å, which gained 0.00 eV, and the defect's structures were given the same moves beforehand. The valence-band top and the gap of 0.28 eV are DD-RSH-CAM's by our DFT code for the crystal's own cell, whose atoms were relaxed likewise, but on a k-mesh and with its symmetry kept. That hardly changed the gap. DD-RSH-CAM's share of exact exchange falls from 100% at short range to 3% at long range, which is the inverse of the crystal's electronic permittivity, and is half way between at 0.4 Å.", "At each structure's end our DFT code searched for a lower electronic state, with the net spin free. The atoms were held in that search, so it can miss a state that is lower only once they have moved. For the states that count it found none more than 0.03 eV lower.", "With r²SCAN+rVV10, VASP also relaxed the states that are stable or nearly so in a larger supercell, of 95 atoms whose images lie 14.9 Å apart, and corrected them likewise. That changed their energies by +0.11 eV at −2. In that cell they and the perfect crystal were last relaxed with four k-points in place of one, which by itself changed their energies by up to 0.12 eV. DD-RSH-CAM wasn't run in that cell, and its energies at those charges are given the same changes. Any other charge takes the change of the nearest one that was repeated.", "As the Fermi level rises through the gap, the defect's charge goes from 0 to −1, then −2. (0/−1) is shallow: no deeper state of its hole was found, and a hydrogen-like model with a calculated band mass of 0.13 free-electron masses binds it by under 0.01 eV. (−1/−2) is shallow: no deeper state of its hole was found, and a hydrogen-like model with a calculated band mass of 0.13 free-electron masses binds it by under 0.01 eV. No positive state was found to be stable in the gap.", "Counting from the valence-band top, the study from r²SCAN+rVV10's energies, in HSE06's gap of 0.4 eV, has (0/−1) shallow, under 0.01 eV from the valence-band top by a hydrogen-like model; (−1/−2) shallow, under 0.01 eV from the valence-band top by a hydrogen-like model.", "At a charge of −2, it has 6 Te at 3.28 to 3.33 Å, where Sb had 6 Te at 2.99 to 3.17 Å.", "In DD-RSH-CAM some of the charge is in a band at a charge of −1, so that state is left out.", "The defect's own relaxation in DD-RSH-CAM gained 0.02 eV at −2.", "These further numbers aren't settled. A state at a charge of −1 isn't counted, since some of the charge is in a band. If it is counted, then by DD-RSH-CAM's own states, at −1 and −2, (−1/−2) lies 0.20 eV inside the valence band. The energy of so spread a hole depends on the cell. At its one k-point, the perfect crystal's highest filled level lies 0.30 eV below the valence-band top, and the hole gains up to 0.05 eV by exchange with itself.", "A shallow level's depth isn't the hybrid's own, since the model takes the mass and permittivity that the study in r²SCAN used."]}, "run_times": ["HSE06 single point, with a search for lower states, in our DFT code (50 atoms): 193 s on 8 vCPUs (AMD EPYC).", "HSE06 relaxation, with a search for lower states, in our DFT code, 3 runs (50 atoms): 161 to 560 s each on 8 vCPUs (AMD EPYC, Intel Xeon).", "HSE06 band edges of the host in our DFT code (5 atoms): 8 s on 16 vCPUs (AMD EPYC).", "HSE06 relaxation of the host's own cell in our DFT code (5 atoms): 22 s on 8 vCPUs (Intel Xeon).", "HSE06 band edges of the host in our DFT code (5 atoms): 18 s on 8 vCPUs (Intel Xeon).", "DD-RSH-CAM single point, with a search for lower states, in our DFT code (50 atoms): 222 s on 8 vCPUs (AMD EPYC).", "DD-RSH-CAM relaxation, with a search for lower states, in our DFT code, 3 runs (50 atoms): 157 to 461 s each on 8 vCPUs (AMD EPYC).", "DD-RSH-CAM band edges of the host in our DFT code (5 atoms): 7 s on 16 vCPUs (AMD EPYC).", "DD-RSH-CAM relaxation of the host's own cell in our DFT code (5 atoms): 43 s on 8 vCPUs (Intel Xeon).", "DD-RSH-CAM band edges of the host in our DFT code (5 atoms): 16 s on 8 vCPUs (AMD EPYC).", "HSE06 single point of a reference in our DFT code, 2 runs (1 to 2 atoms): 9 to 18 s each on 8 vCPUs (AMD EPYC).", "r²SCAN+rVV10 single point, with a search for lower states, in our DFT code, 2 runs (50 atoms): 50 to 55 s each on 8 vCPUs (AMD EPYC, Intel Xeon).", "r²SCAN+rVV10 single point of a reference in our DFT code, 2 runs (1 to 2 atoms): 4 to 5 s each on 8 vCPUs (AMD EPYC)."]}